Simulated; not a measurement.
{"formula": "Ca9Ge3N2", "space_group": "P-3m1", "property": "magnetic moments under pressure", "method": {"name": "r²SCAN, from cells of slightly less and more volume with the shape and atoms relaxed, at 0 K", "program": "dft", "known_error": "In our tests of r²SCAN on three strongly magnetic metals, the net moment's fall with pressure was within 12% of the measured one in two of them, but three times too small in YFe₂, and in 29 crystals whose d ln m/d ln V was 1 or more, another meta-GGA found no magnetic order in half, and typically differed by a factor of two in the rest."}, "notes": ["The remaining notes are on the crystal's structure and ground state.", "r²SCAN can give a metal moments that are too large, or that the real one lacks, and can choose the wrong order."], "values": {"log_moment_slope_with_log_volume": 0.2, "hydrostatic_bulk_modulus_GPa": 46.1}, "structure": {"cell": {"a": 6.795, "c": 8.347}, "sites": [["Ca", "3e", 0.5, 0, 0], ["Ca", "6i", 0.1733, 0.8267, 0.3235], ["Ge", "1a", 0, 0, 0], ["Ge", "2d", "1/3", "2/3", 0.66], ["N", "2d", "1/3", "2/3", 0.168]], "relaxed_in": "r²SCAN", "starting_structure": "a calculated one from the Alexandria database"}, "ground_state": {"method": "r²SCAN", "program": "dft", "energy_above_hull_meV_per_atom": 1, "magnetic_order": "ferromagnetic"}, "notes_on_the_results": {"notes": ["With 2% less and more volume (steps of 0.02 in ln V), and the shape and atoms relaxed, in the same magnetic order, the pressure changes by +0.96 and −0.89 GPa, which is a bulk modulus of 46.1 GPa. Each 1% of volume changes a by 0.33% and c by 0.33%.", "The integral of the spin density's size, which is 0.07 μB per atom, changes by −0.37% when squeezed and by +0.44% when stretched, so d ln m/d ln V is 0.20. The net moment changes by −0.006 and +0.006 μB per formula unit."]}, "run_times": {"this_property": ["r²SCAN relaxation in a fixed cell, 5 runs (14 atoms, 288 k-points, spin-polarised): from 27 s (2 steps) to 57 s (4 steps) on 16 vCPUs (AMD EPYC), summing to 3.2 min."]}}